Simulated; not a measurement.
{"formula": "Pt2Cu3Ga", "space_group": "C2/c", "property": "plasma frequency and Fermi velocity", "method": {"name": "r²SCAN", "program": "The DFT code and BoltzTraP2 26.3.1", "known_error": "In our tests on 28 metals, its plasma frequencies missed the measured ones by 13% in the median and were mostly too high, most of all in the magnets Fe and FeSn, at 1.7 and 2.6 times the measured."}, "notes": ["BoltzTraP2 interpolated the bands from 7729 irreducible k-points. The sums over the Fermi surface are at 300 K, without spin–orbit coupling. The plasma frequency is Drude's, unscreened. All electrons are taken to have one mean free path λ, which isn't calculated. Correlations that make electrons heavier are left out."], "values": {"plasma_frequency_eV": 5.68, "rms_fermi_velocity_1e5_m_per_s": 7.94, "resistivity_times_mean_free_path_1e-16_ohm_m2": 12.5, "lowest_plasma_frequency_eV": 4.68, "highest_plasma_frequency_eV": 6.13, "resistivity_times_mean_free_path_along_best_axis_1e-16_ohm_m2": 10.8, "resistivity_times_mean_free_path_along_worst_axis_1e-16_ohm_m2": 17.3}, "structure": {"cell": {"a": 6.843, "b": 7.101, "c": 6.81, "beta": 105.92}, "sites": [["Pt", "8f", 0.1224, 0.2424, 0.1227], ["Cu", "4e", 0, 0.5769, 0.25], ["Cu", "8f", 0.2382, 0.4156, 0.5096], ["Ga", "4e", 0, 0.9122, 0.25]], "relaxed_in": "r²SCAN", "starting_structure": "a calculated one from the Alexandria database"}, "ground_state": {"method": "r²SCAN", "program": "dft", "energy_above_hull_meV_per_atom": 80, "magnetic_order": "none"}, "notes_on_the_results": {"notes": ["The plasma frequency is 6.13 eV along b, 6.11 at 9° from [101] and 4.68 at 9° from [10−1], with a root mean square of 5.68. On their own k-mesh, these sums have 0.26 states per eV and atom at the Fermi level.", "The resistivity times λ is 10.8 × 10⁻¹⁶ Ω m² at 8° from [101], 11.2 along b and 17.3 at 8° from [10−1], with a harmonic mean of 12.5."]}, "run_times": {"this_property": ["r²SCAN single point with band energies, 21 runs (12 atoms, 288 k-points): from 20 s (bands at 685 k-points) to 47 s (bands at 859 k-points) on 16 vCPUs, summing to 11 min.", "BoltzTraP2, band interpolation and Boltzmann transport, 4 runs (12 atoms, 4 bands): from 8 s (168 irreducible k-points) to 42 s (2,741 irreducible k-points) on 4 vCPUs (AMD EPYC), summing to 69 s.", "BoltzTraP2, band interpolation and Boltzmann transport (12 atoms, 4 bands, 7,729 irreducible k-points): 2.3 min on 32 vCPUs (Intel Xeon).", "Together these used 4.2 vCPU-hours."]}}